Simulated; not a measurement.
{"formula": "C18H36La2O18S6", "space_group": "P-1", "property": "surface energy and band edges", "of": {"face": "(0 1 -1)", "termination": "H (out of CH2), with O at 0.14 Å, H (out of H2S) at 0.25 Å, half a plane of H at 0.46 Å, HS (out of H2S) at 0.64 Å, CH (out of CH2) at 0.95 Å and CO at 1.20 Å beneath it as cut"}, "method": {"name": "r²SCAN+rVV10 on a slab, with HSE06 for the band edges that are marked so", "program": "dft", "known_error": "In our tests on ten faces, ionisation energies were on average 0.4 eV off in HSE06 and 0.8 in r²SCAN, and up to 1.1 and 1.7 too low (MgO), and seven faces' affinities 0.3 and 0.4 eV off on average, and up to 0.9 and 1.2; the surface energy is untested."}, "notes": ["The band edges are the crystal's own, and leave out the face's states in the gap.", "The cut isn't flat, but goes round some atoms.", "The cut breaks 1.9 C–O (1.28 Å) and 1.9 La–O (2.75 Å) bonds per nm², besides 3.7 H···O (1.77 to 1.79 Å) hydrogen bonds, for the two new faces together.", "The slab is bare and stoichiometric. A learned potential (PET-OMat) chose its cut and starting positions, from which r²SCAN+rVV10 relaxed it, with its middle held. A reconstruction may have been missed.", "The remaining notes are on the crystal's structure and ground state.", "The gap in r²SCAN+rVV10 is typically 20 to 30% too narrow, by our tests."], "caution": "Some of these results are doubtful; see the notes after them.", "values": {"surface_energy_J_per_m2": 0.3, "ionisation_energy_eV": 5.46, "electron_affinity_eV": 1.46, "ionisation_energy_hse06_eV": 6.0, "electron_affinity_hse06_eV": 0.85, "gap_at_face_eV": 3.89, "filled_surface_states_above_valence_top_eV": 0.1, "tensile_surface_stress_averaged_over_directions_N_per_m": 0.2, "outer_atoms_move_out_from_slab_middle_A": {"H": 0.06}}, "structure": {"cell": {"a": 8.07, "b": 8.529, "c": 13.413, "alpha": 103.35, "beta": 94.94, "gamma": 116.42}, "sites": [["La", "2i", 0.0405, 0.2734, 0.4967], ["H", "2i", -0.013, 0.3323, 0.9765], ["H", "2i", 0.0157, 0.265, 0.7941], ["H", "2i", 0.0521, 0.2427, 0.0707], ["H", "2i", 0.1793, 0.7022, 0.8287], ["H", "2i", 0.2055, 0.3735, 0.2278], ["H", "2i", 0.2439, 0.2894, 0.7928], ["H", "2i", 0.3217, 0.5468, 0.9878], ["H", "2i", 0.286, 0.8815, 0.7722], ["H", "2i", 0.2897, 0.9092, 0.0049], ["H", "2i", 0.2894, 0.902, 0.3334], ["H", "2i", 0.3385, 0.0908, 0.5654], ["H", "2i", 0.3565, 0.1783, 0.4342], ["H", "2i", 0.3709, 0.045, 0.2686], ["H", "2i", 0.3987, 0.4408, 0.0662], ["H", "2i", 0.4123, 0.9686, 0.6086], ["H", "2i", 0.4438, 0.5396, 0.2777], ["H", "2i", 0.4779, 0.3608, 0.5259], ["H", "2i", 0.469, 0.8865, 0.0771], ["C", "2i", 0.0229, 0.0335, 0.6946], ["C", "2i", 0.099, 0.1929, 0.7942], ["C", "2i", 0.0951, 0.3009, 0.0069], ["C", "2i", 0.2447, 0.5859, 0.3583], ["C", "2i", 0.2345, 0.6154, 0.6812], ["C", "2i", 0.2862, 0.4735, 0.0464], ["C", "2i", 0.3008, 0.5219, 0.2583], ["C", "2i", 0.2886, 0.7608, 0.785], ["C", "2i", 0.4406, 0.9763, 0.0404], ["O", "2i", 0.0211, 0.1248, 0.3016], ["O", "2i", 0.0086, 0.067, 0.6073], ["O", "2i", 0.1236, 0.612, 0.6066], ["O", "2i", 0.1742, 0.6923, 0.3656], ["O", "2i", 0.2729, 0.5219, 0.4303], ["O", "2i", 0.2898, 0.498, 0.6714], ["O", "2i", 0.2995, 0.9766, 0.5837], ["O", "2i", 0.351, 0.254, 0.5008], ["O", "2i", 0.3797, 0.0293, 0.3386], ["S", "2i", 0.0893, 0.112, 0.9083], ["S", "2i", 0.2847, 0.6342, 0.1617], ["S", "2i", 0.4793, 0.1777, 0.143]], "relaxed_in": "r²SCAN+rVV10", "starting_structure": "a measured one from the Crystallography Open Database", "slab": {"atoms": 240, "thickness_A": 22.0, "surface_cell": {"a": 8.07, "b": 13.6, "gamma": 103.3}}}, "ground_state": {"method": "r²SCAN+rVV10", "program": "dft", "energy_above_hull_meV_per_atom": 95, "magnetic_order": "none"}, "notes_on_the_results": {"notes": ["Relaxing forms new C–O bonds of 1.27 Å in place of severed ones.", "It moves O atoms by up to 2.9 Å, so the values are of a face that has rearranged, and may no longer end as it was cut.", "Another cut of this face gives 0.3 J/m².", "The remaining notes are on the crystal's structure and ground state.", "The crystal's relaxation moved far from the starting structure."]}, "run_times": {"this_property": ["The learned potential PET-OMat, first guess at the structure, which DFT may not use (80 atoms): 28 s on 4 vCPUs (Intel Xeon).", "The learned potential PET-OMat, screening and relaxations of candidate slabs, 6 runs: from 10 s (at most 128 atoms) to 40 min (at most 200 atoms, 11 faces) on 16 vCPUs (AMD EPYC), summing to 68 min.", "r²SCAN+rVV10 relaxation in a fixed cell, 8 runs (4 k-points, cell with vacuum): from 82 s (160 atoms, 12 steps) to 6.1 min (240 atoms, 24 steps) on 16 vCPUs, summing to 27 min.", "r²SCAN+rVV10 single point, 14 runs: from 11 s (80 atoms, 24 k-points) to 94 s (240 atoms, 6 k-points, cell with vacuum) on 16 vCPUs, summing to 9.8 min.", "r²SCAN+rVV10 single point with band energies, 6 runs: from 7 s (80 atoms, 12 k-points, bands at 1 k-point) to 5.5 min (240 atoms, 6 k-points, bands at 17 k-points, cell with vacuum) on 16 vCPUs, summing to 15 min.", "HSE06 single point with band energies (80 atoms, 12 k-points, bands at 1 k-point): 36 s on 32 vCPUs (AMD EPYC).", "HSE06 single point, 3 runs (160 atoms, 2 k-points, cell with vacuum): 81 to 98 s each on 16 vCPUs, summing to 4.5 min.", "Together these used 34 vCPU-hours.", "These runs were for 4 cuts of its faces together."]}}